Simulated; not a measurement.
{"formula": "Zr2FeCo3", "space_group": "P6_3/mmc", "property": "magnetic moments under pressure", "method": {"name": "r²SCAN, from cells of slightly less and more volume with the shape and atoms relaxed, at 0 K", "program": "dft", "known_error": "In our tests of r²SCAN on three strongly magnetic metals, the net moment's fall with pressure was within 12% of the measured one in two of them, but three times too small in YFe₂, and in 29 crystals whose d ln m/d ln V was 1 or more, another meta-GGA found no magnetic order in half, and typically differed by a factor of two in the rest."}, "notes": ["The remaining notes are on the crystal's structure and ground state.", "r²SCAN puts the magnetic metals Cr, Fe and Co too low in energy beside many of their compounds, so one that has been made can seem unstable, most of all where that element is among its competing phases.", "r²SCAN can give a metal moments that are too large, or that the real one lacks, and can choose the wrong order."], "caution": "The crystal's structure or ground state is in some doubt; see the notes after the results.", "structure": {"cell": {"a": 5.033, "c": 7.783}, "sites": [["Zr", "4f", "1/3", "2/3", 0.0569], ["Fe", "2a", 0, 0, 0], ["Co", "6h", 0.8315, 0.663, 0.25]], "relaxed_in": "r²SCAN", "starting_structure": "a calculated one from the Alexandria database"}, "values": {"log_moment_slope_with_log_volume": 1.45, "hydrostatic_bulk_modulus_GPa": 150}, "ground_state": {"method": "r²SCAN", "program": "dft", "energy_above_hull_meV_per_atom": 64, "magnetic_order": "antiferromagnetic"}, "notes_on_the_results": {"notes": ["With 2% less and more volume (steps of 0.02 in ln V), and the shape and atoms relaxed, in the same magnetic order, the pressure changes by +3.12 and −2.87 GPa, which is a bulk modulus of 150 GPa. Each 1% of volume changes a by 0.35% and c by 0.31%.", "The integral of the spin density's size, which is 1.42 μB per atom, changes by −2.98% when squeezed and by +2.83% when stretched, so d ln m/d ln V is 1.45.", "The remaining notes are on the crystal's structure and ground state.", "In its magnetic order, a distortion strains the crystal by up to 1.2% and shifts atoms by up to 0.01 Å, which is averaged out in the structure that is given."]}, "run_times": {"this_property": ["r²SCAN relaxation in a fixed cell, 8 runs (24 atoms, 280 k-points, spin-polarised): from 57 s (2 steps) to 2.5 min (4 steps) on 16 vCPUs, summing to 14 min."]}}